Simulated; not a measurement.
{"formula": "La4MgZn3", "space_group": "Pmmm", "property": "plasma frequency and Fermi velocity", "method": {"name": "r²SCAN", "program": "The DFT code and BoltzTraP2 26.3.1", "known_error": "In our tests on 28 metals, its plasma frequencies missed the measured ones by 13% in the median and were mostly too high, most of all in the magnets Fe and FeSn, at 1.7 and 2.6 times the measured."}, "notes": ["BoltzTraP2 interpolated the bands from 2771 irreducible k-points. The sums over the Fermi surface are at 300 K, without spin–orbit coupling. The plasma frequency is Drude's, unscreened. All electrons are taken to have one mean free path λ, which isn't calculated. Correlations that make electrons heavier are left out."], "structure": {"cell": {"a": 3.807, "b": 5.379, "c": 10.752}, "sites": [["La", "1a", 0, 0, 0], ["La", "1c", 0, 0, 0.5], ["La", "2r", 0, 0.5, 0.262], ["Mg", "1f", 0.5, 0.5, 0], ["Zn", "1h", 0.5, 0.5, 0.5], ["Zn", "2s", 0.5, 0, 0.2423]], "relaxed_in": "r²SCAN", "starting_structure": "a calculated one from the Alexandria database"}, "values": {"plasma_frequency_eV": 3.63, "rms_fermi_velocity_1e5_m_per_s": 3.64, "resistivity_times_mean_free_path_1e-16_ohm_m2": 15.7, "lowest_plasma_frequency_eV": 3.44, "highest_plasma_frequency_eV": 3.83, "resistivity_times_mean_free_path_along_best_axis_1e-16_ohm_m2": 14.1, "resistivity_times_mean_free_path_along_worst_axis_1e-16_ohm_m2": 16.8}, "ground_state": {"method": "r²SCAN", "program": "dft", "energy_above_hull_meV_per_atom": 16, "magnetic_order": "none"}, "notes_on_the_results": {"notes": ["The plasma frequency is 3.83 eV along b, 3.60 along c and 3.44 along a, with a root mean square of 3.63. On their own k-mesh, these sums have 1.05 states per eV and atom at the Fermi level.", "The resistivity times λ is 14.1 × 10⁻¹⁶ Ω m² along b, 16.7 along c and 16.8 along a, with a harmonic mean of 15.7."]}, "run_times": {"this_property": ["r²SCAN single point with band energies (8 atoms, 216 k-points, bands at 70 k-points): 18 s on 4 vCPUs (AMD EPYC).", "r²SCAN single point with band energies, 10 runs (8 atoms, 216 k-points): from 11 s (bands at 320 k-points) to 26 s (bands at 924 k-points) on 16 vCPUs (AMD EPYC), summing to 3.0 min.", "BoltzTraP2, band interpolation and Boltzmann transport, 5 runs (8 atoms): from 3 s (8 bands, 70 irreducible k-points) to 51 s (9 bands, 2,771 irreducible k-points) on 4 vCPUs (AMD EPYC), summing to 73 s.", "Together these used 54 vCPU-minutes."]}}